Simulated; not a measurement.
{"material": "WIr₃ on GaN(0001)", "family": "contacts to nitride semiconductors", "design": {"semiconductor": "GaN", "face": "(0001)", "contact": "WIr3"}, "name": "WIr₃ on GaN(0001)", "semiconductor": "GaN", "semiconductor_face": "(0001)", "contact": "WIr3", "contact_structure": "relaxed from COD 1538094", "contact_space_group": "P6_3/mmc", "spin": "none, so any magnetic order is left out", "terminating_element": null, "segregated_element": null, "method": "Periodic cells of alternating semiconductor and contact, each with two interfaces and its own orientation of the contact, which takes the strain. The learned potential PET-MAD chose each cell's endings and arrangement. Our DFT code then relaxed all but the semiconductor's middle in r²SCAN (PAW, 480 eV). A barrier joins r²SCAN's Fermi level to the bulk's HSE06 band edges through the electrostatic potential in that middle, with spin–orbit coupling in the valence edge. It is the named face's, and the interface energy is the mean of that face's and the opposite one's. The interface energy is against the bulk semiconductor and the strained contact, whose strain energy is the learned potential's, at the chemical potentials given, which are in the middle of any range that is left free, and against the pure element for any added atoms. That with no reservoir has each cell at the potentials that favour it least, of those that the two crystals allow. A relaxation has settled once its forces are under 0.12 eV/Å and the next step promises under 0.03 eV, or once they are under 0.35 eV/Å and two steps have gained under 0.03 eV.", "check_against_measurements": {"summary": "This method failed its comparison with measurements on such contacts. Against published electron barriers of 13 contacts on GaN and AlN, it was 1.16 eV off (root mean square), though studies of n-type and p-type layers differ by more than that among themselves. Within one study, the difference between two contacts was 1.00 eV off, which is worse than the 0.42 eV of predicting none. AlGaN₂, BN, most compounds and interface energies are unchecked. That comparison came before the search was made to favour stoichiometric faces, and a rerun of most of its cases was still worse than predicting none. The calculated gaps of GaN and AlN are 3.15 and 5.61 eV, against a measured 3.43 (Liu et al., MRS Proceedings) and 6.02 (Physical Review B 82, 075208, 2010). So these values are this method's, and aren't known to be a real contact's.", "properties": {}}, "notes": ["with one cell, the barrier is that of the arrangement found, and another search could give a different one", "on this polar face the barrier is rough, as the potential's slope in the semiconductor's middle is followed in a straight line to the face", "every interface is clean and at 0 K; the search lets the outer 3 to 4 Å of each crystal mix, which for a reactive metal can take up most or all of the contact, as that may be only 11 Å thick", "the search is short and can miss the lowest arrangement, and the barriers have no image lowering or band bending", "the k-mesh is shifted to leave out the zone's centre, so states at a band's very edge aren't sampled; a negative barrier means that the Fermi level lies in the band, and its size is rough", "VASP supplied the band edges' small steps from the k-mesh to the true extrema, and the spin–orbit shift", "in choosing the cells, any more or less N than a stoichiometric face has was priced at whichever end of the semiconductor's range of chemical potentials favours it least", "the search could add or remove outer atoms, so the element that meets the contact needn't be the one that usually ends this face"], "electron_barrier_eV": 1.61, "hole_barrier_eV": 1.54, "hse06_band_gap_eV": 3.15, "interface_energy_J_per_m2": 1.8, "interface_energy_with_no_reservoir_J_per_m2": 2.2, "values_are": "means over the cells", "cells_without_a_result": 0, "barrier_standard_error_eV": 0.27, "barrier_standard_error_is": "from the 0.27 eV by which such a contact's cells usually scatter", "chemical_potentials_against_the_elements_eV": {"Ga": -0.65, "N": -0.65, "W": -0.73, "Ir": -0.24}, "cells": [{"contact_face": "(0001)", "contact_strains_percent": [0.3, 0.3], "area_angstrom2": 26.4, "formula": "Ga26Ir21N24W7", "electron_barrier_eV": 1.61, "hole_barrier_eV": 1.54, "interface_energy_J_per_m2": 1.8, "rough_electron_barrier_at_the_opposite_face_eV": 1.94, "k_mesh": [6, 6, 1], "largest_force_eV_per_angstrom": 0.107, "relaxation_settled": true, "thickest_mixed_layer_angstrom": 0.0, "contact_atoms": 28, "contact_atoms_over_3.6_angstrom_from_the_semiconductors": 21, "structure_from_the_learned_potential": {"lattice_angstrom": [[0.0, 5.523, 0.0], [-4.783, -2.761, 0.0], [1.59, 0.911, 38.273]], "species": ["W", "Ir", "Ir", "Ir", "W", "Ir", "Ir", "Ir", "Ga", "Ga", "N", "N", "N", "Ga", "Ga", "Ga", "N", "N", "N", "Ga", "Ga", "Ga", "N", "N", "N", "Ga", "Ga", "Ga", "N", "N", "N", "Ga", "Ga", "Ga", "N", "N", "N", "Ga", "Ga", "Ga", "N", "N", "N", "Ga", "Ga", "Ga", "N", "N", "N", "Ga", "Ga", "Ga", "N", "N", "N", "Ga", "Ga", "Ga", "W", "Ir", "Ir", "Ir", "Ir", "Ir", "Ir", "W", "Ir", "Ir", "Ir", "W", "Ir", "Ir", "Ir", "W", "Ir", "Ir", "Ir", "W"], "cartesian_positions_angstrom": [[-3.189, 1.844, -14.128], [-0.795, 3.217, -14.086], [-3.198, -0.921, -14.086], [-0.796, 0.463, -14.086], [-4.782, -0.923, -11.972], [-4.783, 1.838, -11.88], [-2.394, 3.221, -11.88], [-2.39, 0.462, -11.88], [-3.189, 1.838, -9.972], [-1.594, -0.925, -9.934], [-3.186, 1.84, -8.086], [-1.592, -0.92, -8.063], [0.002, 1.84, -8.099], [-4.775, -2.699, -7.462], [-3.243, -0.027, -7.461], [-1.54, 2.725, -7.462], [-3.18, 0.005, -5.504], [0.002, -0.006, -5.505], [-1.6, 2.763, -5.505], [0.002, 1.842, -4.875], [-1.592, -0.921, -4.871], [-3.188, 1.842, -4.868], [0.0, 1.841, -2.917], [-1.594, -0.92, -2.917], [-3.188, 1.841, -2.917], [-3.188, 0.0, -2.277], [0.0, 0.0, -2.277], [-1.594, 2.761, -2.277], [-3.188, 0.0, -0.32], [0.0, 0.0, -0.32], [-1.594, 2.761, -0.32], [0.0, 1.841, 0.32], [-1.594, -0.92, 0.32], [-3.188, 1.841, 0.32], [0.0, 1.841, 2.277], [-1.594, -0.92, 2.277], [-3.188, 1.841, 2.277], [-3.188, 0.0, 2.917], [0.0, 0.0, 2.917], [-1.594, 2.761, 2.917], [-3.19, -0.001, 4.867], [-0.001, -0.001, 4.872], [-1.595, 2.76, 4.875], [0.004, 1.841, 5.508], [-1.598, -0.917, 5.508], [-3.191, 1.837, 5.508], [-4.775, -0.92, 7.463], [-3.195, 1.83, 7.463], [-1.602, -0.913, 7.463], [-1.597, 2.761, 8.075], [-0.002, -0.0, 8.096], [-3.191, -0.0, 8.124], [-1.598, 2.76, 9.997], [-0.004, -0.002, 10.039], [-3.193, -0.002, 10.128], [-0.044, 1.836, 10.743], [-3.174, 1.876, 10.742], [-1.574, 4.567, 10.743], [-3.192, -0.009, 13.203], [-0.824, 4.132, 13.167], [-3.179, 2.724, 13.17], [-0.783, 1.395, 13.169], [-1.606, -0.01, 15.339], [-3.985, -1.388, 15.339], [-3.987, 1.366, 15.342], [-1.597, 2.753, 15.298], [-0.797, 4.131, 17.546], [-0.803, 1.37, 17.547], [-3.195, 2.756, 17.547], [-3.192, -0.009, 17.566], [-3.989, 1.376, 19.754], [-1.597, -0.012, 19.754], [-3.994, -1.393, 19.754], [-1.599, 2.753, 19.748], [-0.8, 4.134, 21.961], [-0.801, 1.372, 21.963], [-3.196, 2.754, 21.963], [-3.193, -0.008, 21.942]]}, "structure_relaxed_in_r2scan": {"lattice_angstrom": [[0.0, 5.523, 0.0], [-4.783, -2.761, 0.0], [1.593, 0.916, 38.176]], "species": ["W", "Ir", "Ir", "Ir", "W", "Ir", "Ir", "Ir", "Ga", "Ga", "N", "N", "N", "Ga", "Ga", "Ga", "N", "N", "N", "Ga", "Ga", "Ga", "N", "N", "N", "Ga", "Ga", "Ga", "N", "N", "N", "Ga", "Ga", "Ga", "N", "N", "N", "Ga", "Ga", "Ga", "N", "N", "N", "Ga", "Ga", "Ga", "N", "N", "N", "Ga", "Ga", "Ga", "N", "N", "N", "Ga", "Ga", "Ga", "W", "Ir", "Ir", "Ir", "Ir", "Ir", "Ir", "W", "Ir", "Ir", "Ir", "W", "Ir", "Ir", "Ir", "W", "Ir", "Ir", "Ir", "W"], "cartesian_positions_angstrom": [[-3.191, 1.837, -14.066], [-0.784, 3.196, -14.062], [-3.217, -0.924, -14.063], [-0.792, 0.471, -14.063], [-4.782, -0.923, -11.939], [-4.789, 1.839, -11.879], [-2.388, 3.223, -11.884], [-2.391, 0.453, -11.88], [-3.187, 1.843, -9.959], [-1.593, -0.919, -9.921], [-3.188, 1.842, -8.086], [-1.594, -0.92, -8.062], [0.0, 1.842, -8.127], [-4.777, -2.694, -7.466], [-3.248, -0.028, -7.466], [-1.539, 2.724, -7.466], [-3.186, 0.003, -5.507], [0.002, -0.003, -5.507], [-1.598, 2.762, -5.507], [0.0, 1.841, -4.873], [-1.594, -0.92, -4.875], [-3.188, 1.841, -4.872], [0.0, 1.841, -2.917], [-1.594, -0.92, -2.917], [-3.188, 1.841, -2.917], [-3.188, 0.0, -2.277], [0.0, 0.0, -2.277], [-1.594, 2.761, -2.277], [-3.188, 0.0, -0.32], [0.0, 0.0, -0.32], [-1.594, 2.761, -0.32], [0.0, 1.841, 0.32], [-1.594, -0.92, 0.32], [-3.188, 1.841, 0.32], [0.0, 1.841, 2.277], [-1.594, -0.92, 2.277], [-3.188, 1.841, 2.277], [-3.188, 0.0, 2.917], [0.0, 0.0, 2.917], [-1.594, 2.761, 2.917], [-3.189, -0.001, 4.864], [-0.0, -0.001, 4.876], [-1.595, 2.761, 4.878], [0.007, 1.843, 5.509], [-1.601, -0.916, 5.509], [-3.19, 1.832, 5.509], [-4.768, -0.915, 7.465], [-3.192, 1.823, 7.465], [-1.608, -0.911, 7.465], [-1.595, 2.76, 8.074], [-0.001, -0.001, 8.087], [-3.19, -0.001, 8.146], [-1.596, 2.76, 9.991], [-0.001, -0.002, 10.016], [-3.19, -0.002, 10.186], [-0.064, 1.817, 10.739], [-3.178, 1.904, 10.739], [-1.545, 4.558, 10.738], [-3.196, -0.007, 13.148], [-0.854, 4.16, 13.182], [-3.188, 2.689, 13.183], [-0.745, 1.401, 13.18], [-1.607, 0.0, 15.346], [-3.978, -1.39, 15.347], [-3.999, 1.359, 15.35], [-1.599, 2.749, 15.269], [-0.803, 4.135, 17.533], [-0.799, 1.363, 17.528], [-3.2, 2.75, 17.529], [-3.193, -0.01, 17.514], [-3.993, 1.386, 19.72], [-1.586, -0.005, 19.721], [-3.997, -1.402, 19.72], [-1.6, 2.751, 19.708], [-0.8, 4.133, 21.902], [-0.801, 1.365, 21.909], [-3.198, 2.749, 21.91], [-3.192, -0.008, 21.897]]}}], "notes_on_the_results": {"notes": ["the search could add or remove atoms at the chemical potentials given, as if from a reservoir, and the interface energy includes what that gained; had the two crystals been their only source, with pure elements left over, the same cells would give 2.20 J/m², or less if those elements reacted in turn"]}, "run_times": ["structure search with the learned potential PET-MAD (78 atoms): 554 s on 16 vCPUs (AMD EPYC).", "r²SCAN relaxation in our DFT code (78 atoms): 120 s on 16 vCPUs (AMD EPYC).", "r²SCAN single point in our DFT code (78 atoms): 252 s on 16 vCPUs (AMD EPYC)."]}